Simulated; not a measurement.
{"formula": "MgHgCd2Se4", "space_group": "I-42m", "property": "point defect", "of": {"defect": "Hg on Cd's site"}, "method": {"name": "DD-RSH-CAM supercell at one k-point, with the atoms held where r²SCAN+rVV10 left them after a search in PBEsol, and corrected for its size", "program": "VASP 6.6.1, with our DFT code for the band gap and the permittivities, and pydefect 0.10.1 for the correction", "known_error": "This sort of defect wasn't checked systematically, but donors' levels deeper than 0.1 eV were 0.4 eV from measured ones on average, and anion vacancies' 0.2 eV."}, "notes": ["Charges from +2 to −2 were calculated, in a supercell of 48 atoms whose images lie 11.3 Å apart. There, at one k-point, VASP relaxed 14 defect structures with PBEsol, and then, with r²SCAN+rVV10, the best at each charge that the defect held. A relaxation stops, often at its first step in the second functional, once it is predicted to gain under 4 meV more in the first or 8 meV in the second, and that gain is counted. One that runs out of steps may have up to 50 meV left. The size correction (after Kumagai and Oba) uses a static permittivity of 10.7 to 11.7 by axis.", "An electron that might trap itself beside it wasn't sought. This Hg has no valence electron left to give once the defect's charge is 0, so at +2 the further holes are on the host's atoms, some of which may have formed a new bond. Only the nearest neighbours are listed, so longer bonds may be left out.", "The remaining notes are on the crystal's structure and ground state.", "Without spin–orbit coupling, a narrow gap in r²SCAN+rVV10 of a compound of Sb, Te, Hg or Tl can be too wide as well as too narrow.", "With spin–orbit coupling a gap in r²SCAN+rVV10 is usually too narrow, so it needn't be nearer the real one than the gap without."], "caution": "Some of these results are doubtful; see the notes after them.", "structure": {"cell": {"a": 6.058, "c": 12.169}, "sites": [["Mg", "2a", 0, 0, 0], ["Hg", "2b", 0, 0, 0.5], ["Cd", "4d", 0, 0.5, 0.25], ["Se", "8i", 0.2423, 0.2423, 0.1232]], "relaxed_in": "r²SCAN+rVV10", "starting_structure": "a calculated one from the Alexandria database"}, "values": {"host_band_gap_eV": 2.11, "stable_charges": [2, 0], "transition_levels": [{"charges": "+2/0", "above_valence_band_eV": 0.09, "below_conduction_band_eV": 2.01}]}, "ground_state": {"method": "r²SCAN+rVV10", "program": "our DFT code", "energy_above_hull_meV_per_atom": 18, "magnetic_order": "none"}, "notes_on_the_results": {"notes": ["VASP then ran DD-RSH-CAM on three of the defect's structures and on the perfect cell, with the atoms held. Those are the states that were stable in r²SCAN or might become so, and the hybrid hasn't tested any other charge. The valence-band top is the perfect cell's highest level, moved by r²SCAN's step from its k-point to the true top, and the gap of 2.1 eV is DD-RSH-CAM's by our DFT code. These values leave out spin–orbit coupling, which narrows the ground state's gap by 0.10 eV. DD-RSH-CAM's share of exact exchange falls from 100% at short range to 15% at long range, which is the inverse of the crystal's electronic permittivity, and is half way between at 0.4 Å.", "As the Fermi level rises through the gap, the defect's charge goes from +2 to 0. (+2/0) lies 0.09 eV above the valence-band top and 2.01 eV below the conduction-band bottom. It takes more than one electron at once (negative U), and there the charge +1 lies 0.18 eV higher. No negative state was found to be stable in the gap.", "Counting from the valence-band top, the study from r²SCAN+rVV10's energies, in HSE06's gap of 1.6 eV, has no level in the gap.", "At a charge of 0, it has 4 Se at 2.66 Å, where Cd had 4 Se at 2.64 Å. At a charge of +2, it has 4 Se at 2.50 to 2.96 Å, where Cd had 4 Se at 2.64 Å, and lies 1.0 Å off the site, and 2 Se atoms have moved 0.9 to 1.0 Å off their sites.", "So near the valence-band top, and at so high a charge, (+2/0) may not lie in the gap at all, given the error of the correction for the cell's size.", "The level (+2/0) lies so near the valence-band top that the charge +2 may not be stable."]}, "run_times": {"this_property": ["Our DFT code, r²SCAN DFPT permittivity and Born charges with their ground state (8 atoms, 5×5×5 k-mesh, 10×10×10 k-mesh for the field's response in a reduced basis): 3.2 min on 16 vCPUs (AMD EPYC).", "Our DFT code, RPA@r²SCAN dielectric matrix at one q-point with its ground state (8 atoms, 4 k-points, 931 empty bands, 150 eV screening cutoff): 14 s on 16 vCPUs (AMD EPYC).", "Our DFT code, DD-RSH-CAM single point (8 atoms, 75 k-points): 47 s on 16 vCPUs (Intel Xeon).", "Our DFT code, r²SCAN single point, 2 runs (8 atoms): 10 s (75 k-points) and 16 s (200 k-points) on 4 vCPUs (Intel Xeon).", "Our DFT code, r²SCAN single point with band energies, 3 runs (8 atoms, 75 k-points): from 11 s (bands at 3 k-points) to 28 s (bands at 49 k-points) on 4 vCPUs (Intel Xeon), summing to 54 s.", "Our DFT code, HSE06 single point (8 atoms, 75 k-points): 32 s on 16 vCPUs (Intel Xeon).", "Our DFT code, r²SCAN DFPT Γ-point phonons, permittivity and Born charges with their ground state (8 atoms, 5×5×5 k-mesh, 10×10×10 k-mesh for the field's response in a reduced basis): 21 min on 16 vCPUs (Intel Xeon).", "pydefect, finite-size charge corrections, 17 runs: 2 to 3 s each on 4 vCPUs (AMD EPYC), summing to 36 s.", "Its runs, timed or not, include those on the perfect crystal, and the semilocal search for the defect's structures."]}}